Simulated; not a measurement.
{"material": "amorphous Er₂Ti₂O₇ on GaN", "family": "amorphous insulators on GaN and silicon carbide", "design": {"channel": "GaN", "host": "Ti", "guest": "Er", "share": 0.5, "nitrogen": 0}, "what": "one periodic stack of amorphous Er₂Ti₂O₇ and GaN(0001), with two interfaces", "formula": "Er20Ga120Ti20H18N120O79", "method": "Quenched from the melt with the learned potential PET-MAD, and partly relaxed in r²SCAN (our DFT code) with the channel's inner planes held. The barriers use this stack's line-up, HSE06 edges for the channel, and dielectric-dependent PBE0 edges for the vibrating glass. The channel is two mirrored halves, whose backs are capped with hydrogen and face each other across a gap.", "check_against_measurements": {"summary": "Barriers for holes were compared with 18 photoemission values from three groups, mostly of simple oxides on GaN. A change of insulator within one group's values was 0.63 eV off, against 1.03 eV for predicting no change, but among the metal oxides alone it was hardly better than predicting no change. Barriers for electrons failed the same check (1.6 eV off, no better than no change), and oxynitrides, the interface's own dipole and the other properties are unchecked.", "properties": {"barrier for holes": {"bar": "missed, with an error in a change of 0.63 eV, where 0.5 was allowed and predicting no change gives 1.03", "least_change_taken_as_resolved": "0.65 eV"}}, "failed": {"barrier for electrons": "an error in a change of 1.63 eV, against a bar of 0.50 and 1.60 for predicting no change"}}, "known_limit": "Against 12 measured cases on GaN and SiC, ten of this method's conduction edges were within about 0.8 eV, as often high as low. MgO's was about 3 eV too low, and that of an oxide of Al and Ti 1.5 eV too high. So a change in the barrier for electrons between insulators was no better than predicting none. Where our DFT code holds a lanthanide's 4f shell in the core, it uses pslibrary's PAW files with an added f projector. That projector was set by agreement with VASP, so a repeat in VASP isn't wholly independent.", "caveats": ["The learned potential treated Er as Y. DFT has Er with its 4f shell in the core, so the edges leave out any 4f levels.", "By our own rule, a cell is partly crystallised if its cations' strongest Bragg peak is over half a perfect crystal's. Glassy ones have 0.15 to 0.4 of it, and some lie between.", "The hybrid's gaps of these glasses can miss those of real films by about 2 eV either way. Silica's is 9.9 eV against a measured 8.9 (Afanas'ev and Stesmans, 2000), and MgO's barriers on GaN are 2.3 eV for holes and 0.1 for electrons, against a measured 1.2 and 2.8 (Supardan and colleagues, 2019)."], "against_photoemission": "This very pair wasn't compared. In the check's TiO₂ on GaN, the insulator's conduction edge over the channel's valence edge is 0.53 eV above one group's measured value, and the barrier for holes is 0.34 eV above one group's measured value. This design may miss by another amount.", "quench_ps": 13.8, "partly_crystallised": false, "strongest_bragg_peak_of_the_cations": 0.198, "barriers_ev": {"electrons": 1.236, "holes": 0.974}, "r2scan_gap_at_one_k_point_ev": 2.071, "largest_force_left_ev_angstrom": 0.197, "structure_from_learned_potential": {"lattice_angstrom": [[9.567, 5.524, 0.0], [-9.567, 5.524, 0.0], [0.0, 0.0, 46.576]], "sites_fractional": [["Ga", 0.9974, 0.504, 0.5947], ["Ga", 0.1689, 0.8439, 0.604], ["Ga", 0.9968, 0.9996, 0.6048], ["Ga", 0.1668, 0.3337, 0.6009], ["Ga", 0.3302, 0.6653, 0.6023], ["Ga", 0.3322, 0.1718, 0.6007], ["Ga", 0.5001, 0.5003, 0.6035], ["Ga", 0.6712, 0.835, 0.6042], ["Ga", 0.5021, 0.0095, 0.6019], ["Ga", 0.6685, 0.3331, 0.6038], ["Ga", 0.8312, 0.6711, 0.6047], ["Ga", 0.8281, 0.1637, 0.6028], ["N", 0.1656, 0.6727, 0.5888], ["N", 0.3345, 0.0052, 0.588], ["N", 0.1608, 0.1648, 0.5883], ["N", 0.3343, 0.5012, 0.5883], ["N", 0.5005, 0.8362, 0.5905], ["N", 0.5046, 0.3372, 0.5889], ["N", 0.6642, 0.6665, 0.5893], ["N", 0.8331, 0.0008, 0.5887], ["N", 0.6686, 0.1703, 0.5876], ["N", 0.8307, 0.5042, 0.589], ["N", 0.9981, 0.8347, 0.5894], ["N", 0.9977, 0.3347, 0.5893], ["Ga", 0.1686, 0.6698, 0.5461], ["Ga", 0.3336, 0.0005, 0.5465], ["Ga", 0.165, 0.165, 0.5466], ["Ga", 0.3345, 0.5005, 0.5466], ["Ga", 0.5013, 0.8344, 0.5476], ["Ga", 0.5011, 0.3343, 0.5469], ["Ga", 0.6663, 0.6668, 0.5474], ["Ga", 0.8334, 0.9993, 0.5471], ["Ga", 0.6669, 0.1671, 0.5464], ["Ga", 0.8304, 0.5007, 0.5462], ["Ga", 0.9995, 0.8337, 0.5476], ["Ga", 0.9993, 0.3314, 0.546], ["N", 0.0, 0.5, 0.5329], ["N", 0.1667, 0.8333, 0.5329], ["N", 0.0, 0.0, 0.5329], ["N", 0.1667, 0.3333, 0.5329], ["N", 0.3333, 0.6667, 0.5329], ["N", 0.3333, 0.1667, 0.5329], ["N", 0.5, 0.5, 0.5329], ["N", 0.6667, 0.8333, 0.5329], ["N", 0.5, 0.0, 0.5329], ["N", 0.6667, 0.3333, 0.5329], ["N", 0.8333, 0.6667, 0.5329], ["N", 0.8333, 0.1667, 0.5329], ["Ga", 0.0, 0.5, 0.4909], ["Ga", 0.1667, 0.8333, 0.4909], ["Ga", 0.0, 0.0, 0.4909], ["Ga", 0.1667, 0.3333, 0.4909], ["Ga", 0.3333, 0.6667, 0.4909], ["Ga", 0.3333, 0.1667, 0.4909], ["Ga", 0.5, 0.5, 0.4909], ["Ga", 0.6667, 0.8333, 0.4909], ["Ga", 0.5, 0.0, 0.4909], ["Ga", 0.6667, 0.3333, 0.4909], ["Ga", 0.8333, 0.6667, 0.4909], ["Ga", 0.8333, 0.1667, 0.4909], ["N", 0.1667, 0.6667, 0.4771], ["N", 0.3333, 1.0, 0.4771], ["N", 0.1667, 0.1667, 0.4771], ["N", 0.3333, 0.5, 0.4771], ["N", 0.5, 0.8333, 0.4771], ["N", 0.5, 0.3333, 0.4771], ["N", 0.6667, 0.6667, 0.4771], ["N", 0.8333, 1.0, 0.4771], ["N", 0.6667, 0.1667, 0.4771], ["N", 0.8333, 0.5, 0.4771], ["N", 0.0, 0.8333, 0.4771], ["N", 1.0, 0.3333, 0.4771], ["Ga", 0.1667, 0.6667, 0.4351], ["Ga", 0.3333, 1.0, 0.4351], ["Ga", 0.1667, 0.1667, 0.4351], ["Ga", 0.3333, 0.5, 0.4351], ["Ga", 0.5, 0.8333, 0.4351], ["Ga", 0.5, 0.3333, 0.4351], ["Ga", 0.6667, 0.6667, 0.4351], ["Ga", 0.8333, 1.0, 0.4351], ["Ga", 0.6667, 0.1667, 0.4351], ["Ga", 0.8333, 0.5, 0.4351], ["Ga", 0.0, 0.8333, 0.4351], ["Ga", 1.0, 0.3333, 0.4351], ["N", 0.0, 0.5, 0.4214], ["N", 0.1667, 0.8333, 0.4214], ["N", 0.0, 0.0, 0.4214], ["N", 0.1667, 0.3333, 0.4214], ["N", 0.3333, 0.6667, 0.4214], ["N", 0.3333, 0.1667, 0.4214], ["N", 0.5, 0.5, 0.4214], ["N", 0.6667, 0.8333, 0.4214], ["N", 0.5, 0.0, 0.4214], ["N", 0.6667, 0.3333, 0.4214], ["N", 0.8333, 0.6667, 0.4214], ["N", 0.8333, 0.1667, 0.4214], ["Ga", 0.0, 0.5, 0.3794], ["Ga", 0.1667, 0.8333, 0.3794], ["Ga", 0.0, 0.0, 0.3794], ["Ga", 0.1667, 0.3333, 0.3794], ["Ga", 0.3333, 0.6667, 0.3794], ["Ga", 0.3333, 0.1667, 0.3794], ["Ga", 0.5, 0.5, 0.3794], ["Ga", 0.6667, 0.8333, 0.3794], ["Ga", 0.5, 0.0, 0.3794], ["Ga", 0.6667, 0.3333, 0.3794], ["Ga", 0.8333, 0.6667, 0.3794], ["Ga", 0.8333, 0.1667, 0.3794], ["N", 0.1667, 0.6667, 0.3656], ["N", 0.3333, 1.0, 0.3656], ["N", 0.1667, 0.1667, 0.3656], ["N", 0.3333, 0.5, 0.3656], ["N", 0.5, 0.8333, 0.3656], ["N", 0.5, 0.3333, 0.3656], ["N", 0.6667, 0.6667, 0.3656], ["N", 0.8333, 1.0, 0.3656], ["N", 0.6667, 0.1667, 0.3656], ["N", 0.8333, 0.5, 0.3656], ["N", 0.0, 0.8333, 0.3656], ["N", 1.0, 0.3333, 0.3656], ["H", 0.3333, 1.0, 0.3437], ["H", 0.1667, 0.1667, 0.3437], ["H", 0.3333, 0.5, 0.3437], ["H", 0.5, 0.8333, 0.3437], ["H", 0.6667, 0.6667, 0.3437], ["H", 0.6667, 0.1667, 0.3437], ["H", 0.8333, 0.5, 0.3437], ["H", 0.0, 0.8333, 0.3437], ["H", 1.0, 0.3333, 0.3437], ["Ga", 0.0024, 0.5025, 0.0032], ["Ga", 0.1668, 0.8312, 0.0004], ["Ga", 0.9989, 0.9985, 0.9975], ["Ga", 0.1677, 0.3386, 0.9978], ["Ga", 0.3337, 0.6687, 0.0003], ["Ga", 0.3298, 0.1593, 0.0023], ["Ga", 0.495, 0.4932, 0.0004], ["Ga", 0.6626, 0.8276, 0.9977], ["Ga", 0.5019, 0.0007, 0.9965], ["Ga", 0.6646, 0.3315, 0.0022], ["Ga", 0.8327, 0.6652, 0.9983], ["Ga", 0.8371, 0.17, 0.9991], ["N", 0.1691, 0.6688, 0.0153], ["N", 0.3356, 0.9961, 0.0142], ["N", 0.164, 0.1677, 0.0123], ["N", 0.3333, 0.5008, 0.0137], ["N", 0.5036, 0.8366, 0.013], ["N", 0.4958, 0.329, 0.015], ["N", 0.6642, 0.6616, 0.0127], ["N", 0.8316, 0.9979, 0.0112], ["N", 0.668, 0.1648, 0.0131], ["N", 0.8312, 0.5002, 0.0139], ["N", 0.9979, 0.8324, 0.013], ["N", 0.0009, 0.3328, 0.0145], ["Ga", 0.1679, 0.6677, 0.0564], ["Ga", 0.3344, 0.9989, 0.0557], ["Ga", 0.1656, 0.1671, 0.055], ["Ga", 0.3329, 0.4999, 0.0555], ["Ga", 0.5011, 0.8345, 0.0549], ["Ga", 0.4993, 0.3331, 0.0564], ["Ga", 0.6666, 0.6663, 0.055], ["Ga", 0.833, 0.9994, 0.0545], ["Ga", 0.6665, 0.1652, 0.0552], ["Ga", 0.833, 0.5007, 0.0559], ["Ga", 0.9997, 0.8334, 0.0551], ["Ga", 0.0003, 0.3326, 0.0559], ["N", 0.0, 0.5, 0.0695], ["N", 0.1667, 0.8333, 0.0695], ["N", 0.0, 0.0, 0.0695], ["N", 0.1667, 0.3333, 0.0695], ["N", 0.3333, 0.6667, 0.0695], ["N", 0.3333, 0.1667, 0.0695], ["N", 0.5, 0.5, 0.0695], ["N", 0.6667, 0.8333, 0.0695], ["N", 0.5, 0.0, 0.0695], ["N", 0.6667, 0.3333, 0.0695], ["N", 0.8333, 0.6667, 0.0695], ["N", 0.8333, 0.1667, 0.0695], ["Ga", 0.0, 0.5, 0.1115], ["Ga", 0.1667, 0.8333, 0.1115], ["Ga", 0.0, 0.0, 0.1115], ["Ga", 0.1667, 0.3333, 0.1115], ["Ga", 0.3333, 0.6667, 0.1115], ["Ga", 0.3333, 0.1667, 0.1115], ["Ga", 0.5, 0.5, 0.1115], ["Ga", 0.6667, 0.8333, 0.1115], ["Ga", 0.5, 0.0, 0.1115], ["Ga", 0.6667, 0.3333, 0.1115], ["Ga", 0.8333, 0.6667, 0.1115], ["Ga", 0.8333, 0.1667, 0.1115], ["N", 0.1667, 0.6667, 0.1253], ["N", 0.3333, 1.0, 0.1253], ["N", 0.1667, 0.1667, 0.1253], ["N", 0.3333, 0.5, 0.1253], ["N", 0.5, 0.8333, 0.1253], ["N", 0.5, 0.3333, 0.1253], ["N", 0.6667, 0.6667, 0.1253], ["N", 0.8333, 1.0, 0.1253], ["N", 0.6667, 0.1667, 0.1253], ["N", 0.8333, 0.5, 0.1253], ["N", 0.0, 0.8333, 0.1253], ["N", 1.0, 0.3333, 0.1253], ["Ga", 0.1667, 0.6667, 0.1673], ["Ga", 0.3333, 1.0, 0.1673], ["Ga", 0.1667, 0.1667, 0.1673], ["Ga", 0.3333, 0.5, 0.1673], ["Ga", 0.5, 0.8333, 0.1673], ["Ga", 0.5, 0.3333, 0.1673], ["Ga", 0.6667, 0.6667, 0.1673], ["Ga", 0.8333, 1.0, 0.1673], ["Ga", 0.6667, 0.1667, 0.1673], ["Ga", 0.8333, 0.5, 0.1673], ["Ga", 0.0, 0.8333, 0.1673], ["Ga", 1.0, 0.3333, 0.1673], ["N", 0.0, 0.5, 0.181], ["N", 0.1667, 0.8333, 0.181], ["N", 0.0, 0.0, 0.181], ["N", 0.1667, 0.3333, 0.181], ["N", 0.3333, 0.6667, 0.181], ["N", 0.3333, 0.1667, 0.181], ["N", 0.5, 0.5, 0.181], ["N", 0.6667, 0.8333, 0.181], ["N", 0.5, 0.0, 0.181], ["N", 0.6667, 0.3333, 0.181], ["N", 0.8333, 0.6667, 0.181], ["N", 0.8333, 0.1667, 0.181], ["Ga", 0.0, 0.5, 0.223], ["Ga", 0.1667, 0.8333, 0.223], ["Ga", 0.0, 0.0, 0.223], ["Ga", 0.1667, 0.3333, 0.223], ["Ga", 0.3333, 0.6667, 0.223], ["Ga", 0.3333, 0.1667, 0.223], ["Ga", 0.5, 0.5, 0.223], ["Ga", 0.6667, 0.8333, 0.223], ["Ga", 0.5, 0.0, 0.223], ["Ga", 0.6667, 0.3333, 0.223], ["Ga", 0.8333, 0.6667, 0.223], ["Ga", 0.8333, 0.1667, 0.223], ["N", 0.1667, 0.6667, 0.2368], ["N", 0.3333, 1.0, 0.2368], ["N", 0.1667, 0.1667, 0.2368], ["N", 0.3333, 0.5, 0.2368], ["N", 0.5, 0.8333, 0.2368], ["N", 0.5, 0.3333, 0.2368], ["N", 0.6667, 0.6667, 0.2368], ["N", 0.8333, 1.0, 0.2368], ["N", 0.6667, 0.1667, 0.2368], ["N", 0.8333, 0.5, 0.2368], ["N", 0.0, 0.8333, 0.2368], ["N", 1.0, 0.3333, 0.2368], ["H", 0.3333, 1.0, 0.2587], ["H", 0.1667, 0.1667, 0.2587], ["H", 0.3333, 0.5, 0.2587], ["H", 0.5, 0.8333, 0.2587], ["H", 0.6667, 0.6667, 0.2587], ["H", 0.6667, 0.1667, 0.2587], ["H", 0.8333, 0.5, 0.2587], ["H", 0.0, 0.8333, 0.2587], ["H", 1.0, 0.3333, 0.2587], ["O", 0.5087, 0.0329, 0.6415], ["O", 0.703, 0.3234, 0.6419], ["O", 0.0621, 0.0607, 0.8664], ["Er", 0.067, 0.8032, 0.7843], ["O", 0.6692, 0.8176, 0.8588], ["Ti", 0.7093, 0.5784, 0.742], ["O", 0.1974, 0.1384, 0.9167], ["O", 0.5501, 0.0103, 0.8609], ["Er", 0.6862, 0.189, 0.9296], ["O", 0.9307, 0.0697, 0.7841], ["O", 0.712, 0.4004, 0.8388], ["O", 0.5372, 0.2797, 0.9105], ["Er", 0.4051, 0.5766, 0.9301], ["O", 0.6271, 0.3124, 0.9631], ["Er", 0.0017, 0.8069, 0.6714], ["O", 0.7445, 0.4361, 0.7414], ["Er", 0.436, 0.332, 0.8018], ["O", 0.9214, 0.5761, 0.7943], ["Ti", 0.7613, 0.5381, 0.8119], ["O", 0.3549, 0.867, 0.6922], ["Ti", 0.8546, 0.0294, 0.6683], ["O", 0.3089, 0.661, 0.6412], ["O", 0.3181, 0.4844, 0.8891], ["O", 0.3591, 0.0888, 0.7393], ["O", 0.5424, 0.5046, 0.841], ["O", 0.1708, 0.8389, 0.961], ["O", 0.5455, 0.2328, 0.7869], ["Er", 0.4247, 0.8101, 0.7863], ["O", 0.8346, 0.6673, 0.9576], ["O", 0.5113, 0.0096, 0.9566], ["O", 0.7498, 0.0595, 0.903], ["O", 0.6368, 0.5269, 0.784], ["O", 0.5597, 0.1825, 0.6929], ["O", 0.1796, 0.9625, 0.7021], ["Ti", 0.571, 0.8592, 0.726], ["Er", 0.3322, 0.4865, 0.7333], ["Er", 0.6379, 0.4636, 0.8806], ["O", 0.1814, 0.8913, 0.6417], ["O", 0.3491, 0.6882, 0.9616], ["O", 0.6905, 0.0206, 0.6892], ["Er", 0.9514, 0.5489, 0.7172], ["O", 0.0075, 0.9932, 0.9572], ["Ti", 0.9062, 0.9381, 0.7414], ["O", 0.8881, 0.9208, 0.7015], ["O", 0.4747, 0.7951, 0.9058], ["O", 0.503, 0.6928, 0.8071], ["Er", 0.6521, 0.64, 0.6755], ["Ti", 0.4744, 0.2966, 0.9454], ["O", 0.8613, 0.208, 0.959], ["Er", 0.1413, 0.5004, 0.6686], ["Ti", 0.9524, 0.2588, 0.7169], ["Ti", 0.1998, 0.0911, 0.8401], ["O", 0.0921, 0.4417, 0.7191], ["O", 0.8072, 0.2031, 0.7467], ["Er", 0.9579, 0.8228, 0.8694], ["Er", 0.981, 0.0991, 0.9087], ["O", 0.9686, 0.9889, 0.6443], ["O", 0.6172, 0.0151, 0.797], ["Er", 0.3329, 0.8297, 0.9333], ["Ti", 0.7016, 0.2056, 0.6692], ["O", 0.5487, 0.7465, 0.6961], ["Er", 0.0581, 0.4878, 0.8066], ["Ti", 0.7943, 0.1196, 0.7829], ["O", 0.8624, 0.3938, 0.921], ["Ti", 0.1157, 0.2114, 0.7756], ["Ti", 0.6115, 0.918, 0.8817], ["Ti", 0.1584, 0.9968, 0.9387], ["O", 0.1375, 0.75, 0.7405], ["O", 0.8207, 0.6737, 0.6437], ["O", 0.8583, 0.8672, 0.907], ["O", 0.164, 0.6011, 0.9138], ["O", 0.3936, 0.1792, 0.8391], ["O", 0.8515, 0.3292, 0.6932], ["O", 0.8608, 0.7643, 0.7562], ["O", 0.3111, 0.4776, 0.687], ["O", 0.331, 0.2076, 0.6392], ["O", 0.4766, 0.949, 0.7431], ["Er", 0.4922, 0.8425, 0.6607], ["O", 0.3032, 0.236, 0.6945], ["O", 0.4369, 0.7022, 0.7476], ["O", 0.3302, 0.1355, 0.9619], ["O", 0.7279, 0.921, 0.7474], ["O", 0.0477, 0.6291, 0.6773], ["O", 0.8107, 0.1404, 0.6419], ["O", 0.1406, 0.3836, 0.777], ["O", 0.8444, 0.2621, 0.8069], ["O", 0.0976, 0.998, 0.7574], ["O", 0.8503, 0.6191, 0.8897], ["O", 0.6057, 0.5966, 0.9134], ["Ti", 0.0047, 0.3758, 0.9423], ["O", 0.5513, 0.5289, 0.7232], ["Er", 0.9785, 0.6309, 0.9273], ["Ti", 0.747, 0.7375, 0.9335], ["O", 0.4893, 0.4881, 0.6443], ["O", 0.3023, 0.2875, 0.7563], ["O", 0.8114, 0.7095, 0.8282], ["O", 0.0149, 0.521, 0.9644], ["O", 0.4618, 0.4456, 0.9606], ["Ti", 0.3196, 0.3501, 0.6617], ["Er", 0.6058, 0.1706, 0.8273], ["Er", 0.3543, 0.0669, 0.6682], ["O", 0.6579, 0.7905, 0.9584], ["O", 0.1595, 0.371, 0.9591], ["O", 0.9881, 0.1971, 0.6836], ["O", 0.8181, 0.6428, 0.7051], ["O", 0.1997, 0.2013, 0.8101], ["O", 0.1191, 0.9119, 0.8285], ["Er", 0.5967, 0.2044, 0.742], ["O", 0.1766, 0.3485, 0.6405], ["O", 0.1221, 0.8603, 0.9087], ["Ti", 0.2893, 0.8966, 0.7246], ["O", 0.6747, 0.8305, 0.6442], ["Ti", 0.1578, 0.4796, 0.8852], ["Ti", 0.2264, 0.1272, 0.7275], ["Ti", 0.6203, 0.6875, 0.8311], ["O", 0.2071, 0.718, 0.7961], ["O", 0.0472, 0.1655, 0.7344], ["O", 0.0385, 0.316, 0.9052], ["O", 0.1092, 0.4978, 0.8496]]}, "structure_after_r2scan": {"lattice_angstrom": [[9.567, 5.524, 0.0], [-9.567, 5.524, 0.0], [0.0, 0.0, 46.576]], "sites_fractional": [["Ga", 0.9994, 0.503, 0.5955], ["Ga", 0.1706, 0.8427, 0.6042], ["Ga", 0.9997, 0.9999, 0.6037], ["Ga", 0.1699, 0.3326, 0.6018], ["Ga", 0.3324, 0.6638, 0.6029], ["Ga", 0.3356, 0.1711, 0.6004], ["Ga", 0.5036, 0.4992, 0.6044], ["Ga", 0.6739, 0.8339, 0.6042], ["Ga", 0.5035, 0.0072, 0.6026], ["Ga", 0.6699, 0.3311, 0.6048], ["Ga", 0.8345, 0.6709, 0.6052], ["Ga", 0.8294, 0.162, 0.6034], ["N", 0.168, 0.6715, 0.5892], ["N", 0.3366, 0.0037, 0.5882], ["N", 0.1645, 0.1654, 0.5882], ["N", 0.3372, 0.5, 0.5888], ["N", 0.5025, 0.8347, 0.5908], ["N", 0.5077, 0.3372, 0.5889], ["N", 0.6671, 0.6657, 0.5897], ["N", 0.8346, 0.0002, 0.5885], ["N", 0.67, 0.1687, 0.5881], ["N", 0.8321, 0.5025, 0.5896], ["N", 0.0006, 0.8342, 0.5894], ["N", 0.0001, 0.3335, 0.5899], ["Ga", 0.1689, 0.6698, 0.5464], ["Ga", 0.334, 0.0004, 0.5467], ["Ga", 0.1656, 0.1654, 0.5466], ["Ga", 0.335, 0.5003, 0.547], ["Ga", 0.5015, 0.8343, 0.5478], ["Ga", 0.5018, 0.3347, 0.5471], ["Ga", 0.6665, 0.6665, 0.5476], ["Ga", 0.8334, 0.9994, 0.547], ["Ga", 0.6669, 0.167, 0.5468], ["Ga", 0.8304, 0.5005, 0.5467], ["Ga", 0.9998, 0.8335, 0.5476], ["Ga", 0.9996, 0.3312, 0.5464], ["N", 0.0, 0.5, 0.5329], ["N", 0.1667, 0.8333, 0.5329], ["N", 0.0, 0.0, 0.5329], ["N", 0.1667, 0.3333, 0.5329], ["N", 0.3333, 0.6667, 0.5329], ["N", 0.3333, 0.1667, 0.5329], ["N", 0.5, 0.5, 0.5329], ["N", 0.6667, 0.8333, 0.5329], ["N", 0.5, 0.0, 0.5329], ["N", 0.6667, 0.3333, 0.5329], ["N", 0.8333, 0.6667, 0.5329], ["N", 0.8333, 0.1667, 0.5329], ["Ga", 0.0, 0.5, 0.4909], ["Ga", 0.1667, 0.8333, 0.4909], ["Ga", 0.0, 0.0, 0.4909], ["Ga", 0.1667, 0.3333, 0.4909], ["Ga", 0.3333, 0.6667, 0.4909], ["Ga", 0.3333, 0.1667, 0.4909], ["Ga", 0.5, 0.5, 0.4909], ["Ga", 0.6667, 0.8333, 0.4909], ["Ga", 0.5, 0.0, 0.4909], ["Ga", 0.6667, 0.3333, 0.4909], ["Ga", 0.8333, 0.6667, 0.4909], ["Ga", 0.8333, 0.1667, 0.4909], ["N", 0.1667, 0.6667, 0.4771], ["N", 0.3333, 1.0, 0.4771], ["N", 0.1667, 0.1667, 0.4771], ["N", 0.3333, 0.5, 0.4771], ["N", 0.5, 0.8333, 0.4771], ["N", 0.5, 0.3333, 0.4771], ["N", 0.6667, 0.6667, 0.4771], ["N", 0.8333, 1.0, 0.4771], ["N", 0.6667, 0.1667, 0.4771], ["N", 0.8333, 0.5, 0.4771], ["N", 0.0, 0.8333, 0.4771], ["N", 1.0, 0.3333, 0.4771], ["Ga", 0.1667, 0.6667, 0.4351], ["Ga", 0.3333, 1.0, 0.4351], ["Ga", 0.1667, 0.1667, 0.4351], ["Ga", 0.3333, 0.5, 0.4351], ["Ga", 0.5, 0.8333, 0.4351], ["Ga", 0.5, 0.3333, 0.4351], ["Ga", 0.6667, 0.6667, 0.4351], ["Ga", 0.8333, 1.0, 0.4351], ["Ga", 0.6667, 0.1667, 0.4351], ["Ga", 0.8333, 0.5, 0.4351], ["Ga", 0.0, 0.8333, 0.4351], ["Ga", 1.0, 0.3333, 0.4351], ["N", 0.0, 0.5, 0.4214], ["N", 0.1667, 0.8333, 0.4214], ["N", 0.0, 0.0, 0.4214], ["N", 0.1667, 0.3333, 0.4214], ["N", 0.3333, 0.6667, 0.4214], ["N", 0.3333, 0.1667, 0.4214], ["N", 0.5, 0.5, 0.4214], ["N", 0.6667, 0.8333, 0.4214], ["N", 0.5, 0.0, 0.4214], ["N", 0.6667, 0.3333, 0.4214], ["N", 0.8333, 0.6667, 0.4214], ["N", 0.8333, 0.1667, 0.4214], ["Ga", 0.0, 0.5, 0.3794], ["Ga", 0.1667, 0.8333, 0.3794], ["Ga", 0.0, 0.0, 0.3794], ["Ga", 0.1667, 0.3333, 0.3794], ["Ga", 0.3333, 0.6667, 0.3794], ["Ga", 0.3333, 0.1667, 0.3794], ["Ga", 0.5, 0.5, 0.3794], ["Ga", 0.6667, 0.8333, 0.3794], ["Ga", 0.5, 0.0, 0.3794], ["Ga", 0.6667, 0.3333, 0.3794], ["Ga", 0.8333, 0.6667, 0.3794], ["Ga", 0.8333, 0.1667, 0.3794], ["N", 0.1667, 0.6667, 0.3656], ["N", 0.3333, 1.0, 0.3656], ["N", 0.1667, 0.1667, 0.3656], ["N", 0.3333, 0.5, 0.3656], ["N", 0.5, 0.8333, 0.3656], ["N", 0.5, 0.3333, 0.3656], ["N", 0.6667, 0.6667, 0.3656], ["N", 0.8333, 1.0, 0.3656], ["N", 0.6667, 0.1667, 0.3656], ["N", 0.8333, 0.5, 0.3656], ["N", 0.0, 0.8333, 0.3656], ["N", 1.0, 0.3333, 0.3656], ["H", 0.3333, 1.0, 0.3437], ["H", 0.1667, 0.1667, 0.3437], ["H", 0.3333, 0.5, 0.3437], ["H", 0.5, 0.8333, 0.3437], ["H", 0.6667, 0.6667, 0.3437], ["H", 0.6667, 0.1667, 0.3437], ["H", 0.8333, 0.5, 0.3437], ["H", 0.0, 0.8333, 0.3437], ["H", 1.0, 0.3333, 0.3437], ["Ga", 0.0029, 0.5006, 0.0023], ["Ga", 0.1639, 0.8316, 0.9988], ["Ga", 0.9965, 0.9957, 0.9991], ["Ga", 0.1627, 0.3319, 0.9997], ["Ga", 0.3328, 0.6688, 0.9985], ["Ga", 0.3279, 0.1591, 0.0006], ["Ga", 0.4954, 0.4962, 0.0], ["Ga", 0.6653, 0.8314, 0.9991], ["Ga", 0.5002, 0.001, 0.9959], ["Ga", 0.6623, 0.3298, 0.0012], ["Ga", 0.8339, 0.6653, 0.999], ["Ga", 0.8327, 0.1691, 0.0], ["N", 0.1686, 0.6692, 0.0141], ["N", 0.3333, 0.9961, 0.0131], ["N", 0.1628, 0.1637, 0.013], ["N", 0.3311, 0.5002, 0.0129], ["N", 0.502, 0.8361, 0.0125], ["N", 0.4943, 0.3299, 0.014], ["N", 0.6653, 0.6631, 0.0128], ["N", 0.8316, 1.0, 0.0125], ["N", 0.6638, 0.164, 0.0133], ["N", 0.8311, 0.4983, 0.0131], ["N", 0.9977, 0.8305, 0.0138], ["N", 0.9977, 0.3318, 0.0151], ["Ga", 0.168, 0.668, 0.0556], ["Ga", 0.3339, 0.9989, 0.055], ["Ga", 0.166, 0.1663, 0.0553], ["Ga", 0.3328, 0.5005, 0.0551], ["Ga", 0.5004, 0.8345, 0.0546], ["Ga", 0.4988, 0.3329, 0.0558], ["Ga", 0.6667, 0.6663, 0.0552], ["Ga", 0.8332, 0.0001, 0.055], ["Ga", 0.6656, 0.1652, 0.0553], ["Ga", 0.833, 0.5002, 0.0555], ["Ga", 0.0002, 0.8329, 0.0554], ["Ga", 0.9997, 0.3328, 0.0562], ["N", 0.0, 0.5, 0.0695], ["N", 0.1667, 0.8333, 0.0695], ["N", 0.0, 0.0, 0.0695], ["N", 0.1667, 0.3333, 0.0695], ["N", 0.3333, 0.6667, 0.0695], ["N", 0.3333, 0.1667, 0.0695], ["N", 0.5, 0.5, 0.0695], ["N", 0.6667, 0.8333, 0.0695], ["N", 0.5, 0.0, 0.0695], ["N", 0.6667, 0.3333, 0.0695], ["N", 0.8333, 0.6667, 0.0695], ["N", 0.8333, 0.1667, 0.0695], ["Ga", 0.0, 0.5, 0.1115], ["Ga", 0.1667, 0.8333, 0.1115], ["Ga", 0.0, 0.0, 0.1115], ["Ga", 0.1667, 0.3333, 0.1115], ["Ga", 0.3333, 0.6667, 0.1115], ["Ga", 0.3333, 0.1667, 0.1115], ["Ga", 0.5, 0.5, 0.1115], ["Ga", 0.6667, 0.8333, 0.1115], ["Ga", 0.5, 0.0, 0.1115], ["Ga", 0.6667, 0.3333, 0.1115], ["Ga", 0.8333, 0.6667, 0.1115], ["Ga", 0.8333, 0.1667, 0.1115], ["N", 0.1667, 0.6667, 0.1253], ["N", 0.3333, 1.0, 0.1253], ["N", 0.1667, 0.1667, 0.1253], ["N", 0.3333, 0.5, 0.1253], ["N", 0.5, 0.8333, 0.1253], ["N", 0.5, 0.3333, 0.1253], ["N", 0.6667, 0.6667, 0.1253], ["N", 0.8333, 1.0, 0.1253], ["N", 0.6667, 0.1667, 0.1253], ["N", 0.8333, 0.5, 0.1253], ["N", 0.0, 0.8333, 0.1253], ["N", 1.0, 0.3333, 0.1253], ["Ga", 0.1667, 0.6667, 0.1673], ["Ga", 0.3333, 1.0, 0.1673], ["Ga", 0.1667, 0.1667, 0.1673], ["Ga", 0.3333, 0.5, 0.1673], ["Ga", 0.5, 0.8333, 0.1673], ["Ga", 0.5, 0.3333, 0.1673], ["Ga", 0.6667, 0.6667, 0.1673], ["Ga", 0.8333, 1.0, 0.1673], ["Ga", 0.6667, 0.1667, 0.1673], ["Ga", 0.8333, 0.5, 0.1673], ["Ga", 0.0, 0.8333, 0.1673], ["Ga", 1.0, 0.3333, 0.1673], ["N", 0.0, 0.5, 0.181], ["N", 0.1667, 0.8333, 0.181], ["N", 0.0, 0.0, 0.181], ["N", 0.1667, 0.3333, 0.181], ["N", 0.3333, 0.6667, 0.181], ["N", 0.3333, 0.1667, 0.181], ["N", 0.5, 0.5, 0.181], ["N", 0.6667, 0.8333, 0.181], ["N", 0.5, 0.0, 0.181], ["N", 0.6667, 0.3333, 0.181], ["N", 0.8333, 0.6667, 0.181], ["N", 0.8333, 0.1667, 0.181], ["Ga", 0.0, 0.5, 0.223], ["Ga", 0.1667, 0.8333, 0.223], ["Ga", 0.0, 0.0, 0.223], ["Ga", 0.1667, 0.3333, 0.223], ["Ga", 0.3333, 0.6667, 0.223], ["Ga", 0.3333, 0.1667, 0.223], ["Ga", 0.5, 0.5, 0.223], ["Ga", 0.6667, 0.8333, 0.223], ["Ga", 0.5, 0.0, 0.223], ["Ga", 0.6667, 0.3333, 0.223], ["Ga", 0.8333, 0.6667, 0.223], ["Ga", 0.8333, 0.1667, 0.223], ["N", 0.1667, 0.6667, 0.2368], ["N", 0.3333, 1.0, 0.2368], ["N", 0.1667, 0.1667, 0.2368], ["N", 0.3333, 0.5, 0.2368], ["N", 0.5, 0.8333, 0.2368], ["N", 0.5, 0.3333, 0.2368], ["N", 0.6667, 0.6667, 0.2368], ["N", 0.8333, 1.0, 0.2368], ["N", 0.6667, 0.1667, 0.2368], ["N", 0.8333, 0.5, 0.2368], ["N", 0.0, 0.8333, 0.2368], ["N", 1.0, 0.3333, 0.2368], ["H", 0.3333, 1.0, 0.2587], ["H", 0.1667, 0.1667, 0.2587], ["H", 0.3333, 0.5, 0.2587], ["H", 0.5, 0.8333, 0.2587], ["H", 0.6667, 0.6667, 0.2587], ["H", 0.6667, 0.1667, 0.2587], ["H", 0.8333, 0.5, 0.2587], ["H", 0.0, 0.8333, 0.2587], ["H", 1.0, 0.3333, 0.2587], ["O", 0.5082, 0.0232, 0.6423], ["O", 0.6974, 0.3153, 0.643], ["O", 0.0904, 0.0662, 0.8602], ["Er", 0.0945, 0.8058, 0.7821], ["O", 0.6861, 0.8621, 0.8579], ["Ti", 0.7265, 0.5786, 0.7424], ["O", 0.1802, 0.1473, 0.9173], ["O", 0.6014, 0.0878, 0.8719], ["Er", 0.6788, 0.1897, 0.9288], ["O", 0.9528, 0.1001, 0.7924], ["O", 0.7, 0.4173, 0.8376], ["O", 0.543, 0.3177, 0.91], ["Er", 0.4788, 0.6437, 0.9311], ["O", 0.6242, 0.3111, 0.9621], ["Er", 0.0103, 0.7904, 0.6727], ["O", 0.7578, 0.4344, 0.7429], ["Er", 0.4769, 0.3592, 0.8086], ["O", 0.9547, 0.5955, 0.798], ["Ti", 0.7913, 0.5653, 0.8131], ["O", 0.3675, 0.8572, 0.693], ["Ti", 0.8593, 0.0224, 0.6667], ["O", 0.3155, 0.6566, 0.6419], ["O", 0.3532, 0.5211, 0.8964], ["O", 0.3669, 0.0821, 0.7413], ["O", 0.5535, 0.5385, 0.8464], ["O", 0.1593, 0.835, 0.9592], ["O", 0.557, 0.2418, 0.7882], ["Er", 0.4563, 0.8243, 0.7853], ["O", 0.8446, 0.6697, 0.9579], ["O", 0.5058, 0.0133, 0.956], ["O", 0.7818, 0.0611, 0.9072], ["O", 0.6632, 0.5389, 0.7857], ["O", 0.5557, 0.1714, 0.6943], ["O", 0.191, 0.9526, 0.7022], ["Ti", 0.5861, 0.8655, 0.7241], ["Er", 0.3556, 0.4992, 0.7321], ["Er", 0.6645, 0.5017, 0.8825], ["O", 0.1831, 0.8829, 0.6423], ["O", 0.353, 0.6921, 0.9597], ["O", 0.6866, 0.0096, 0.6899], ["Er", 0.957, 0.5358, 0.7172], ["O", 0.9813, 0.9605, 0.9599], ["Ti", 0.9132, 0.9285, 0.7377], ["O", 0.8891, 0.9011, 0.6983], ["O", 0.493, 0.8294, 0.9069], ["O", 0.5431, 0.7154, 0.8054], ["Er", 0.6648, 0.6411, 0.6761], ["Ti", 0.4745, 0.3104, 0.9452], ["O", 0.837, 0.2031, 0.9605], ["Er", 0.1559, 0.495, 0.6693], ["Ti", 0.9506, 0.25, 0.718], ["Ti", 0.2257, 0.0942, 0.8344], ["O", 0.0944, 0.4318, 0.7184], ["O", 0.8129, 0.2053, 0.75], ["Er", 0.0176, 0.8336, 0.8704], ["Er", 0.0015, 0.1205, 0.8955], ["O", 0.9757, 0.9955, 0.6429], ["O", 0.6376, 0.0335, 0.801], ["Er", 0.3263, 0.8376, 0.932], ["Ti", 0.6972, 0.1973, 0.6706], ["O", 0.5515, 0.7366, 0.6956], ["Er", 0.0913, 0.506, 0.8082], ["Ti", 0.8168, 0.1473, 0.7879], ["O", 0.8579, 0.3872, 0.9204], ["Ti", 0.1248, 0.217, 0.7757], ["Ti", 0.6348, 0.9525, 0.8843], ["Ti", 0.1347, 0.9907, 0.9343], ["O", 0.147, 0.7414, 0.7394], ["O", 0.8313, 0.677, 0.6443], ["O", 0.9456, 0.9027, 0.9086], ["O", 0.1692, 0.6317, 0.9094], ["O", 0.415, 0.1879, 0.8403], ["O", 0.8432, 0.316, 0.6956], ["O", 0.8803, 0.7604, 0.7553], ["O", 0.3195, 0.4694, 0.6874], ["O", 0.3392, 0.2013, 0.6388], ["O", 0.4981, 0.9569, 0.7437], ["Er", 0.4983, 0.8357, 0.661], ["O", 0.3095, 0.2216, 0.6926], ["O", 0.4495, 0.7101, 0.747], ["O", 0.3225, 0.1478, 0.9602], ["O", 0.7416, 0.9124, 0.7457], ["O", 0.0514, 0.6145, 0.6772], ["O", 0.8104, 0.1356, 0.6425], ["O", 0.1485, 0.3879, 0.7783], ["O", 0.8594, 0.2917, 0.811], ["O", 0.1053, 0.9967, 0.7566], ["O", 0.8864, 0.629, 0.8867], ["O", 0.676, 0.6669, 0.9123], ["Ti", 0.9962, 0.3517, 0.9431], ["O", 0.5663, 0.5314, 0.7241], ["Er", 0.976, 0.6117, 0.9275], ["Ti", 0.8076, 0.7928, 0.9382], ["O", 0.5006, 0.4869, 0.6453], ["O", 0.2959, 0.289, 0.75], ["O", 0.83, 0.7282, 0.8316], ["O", 0.0228, 0.5091, 0.9631], ["O", 0.4795, 0.4705, 0.9594], ["Ti", 0.329, 0.3412, 0.6622], ["Er", 0.6264, 0.1921, 0.8298], ["Er", 0.3551, 0.0584, 0.6681], ["O", 0.6756, 0.8079, 0.9593], ["O", 0.1281, 0.3292, 0.9615], ["O", 0.9845, 0.1848, 0.6848], ["O", 0.8279, 0.6322, 0.7046], ["O", 0.2431, 0.2186, 0.8059], ["O", 0.1502, 0.9124, 0.8251], ["Er", 0.6041, 0.2028, 0.7447], ["O", 0.1834, 0.3442, 0.6413], ["O", 0.1729, 0.8901, 0.9055], ["Ti", 0.3011, 0.8913, 0.7246], ["O", 0.6817, 0.8301, 0.6442], ["Ti", 0.1903, 0.5046, 0.8877], ["Ti", 0.2398, 0.1242, 0.7288], ["Ti", 0.6463, 0.7175, 0.8338], ["O", 0.2389, 0.7281, 0.795], ["O", 0.0223, 0.1424, 0.7369], ["O", 0.0599, 0.3343, 0.905], ["O", 0.1552, 0.504, 0.8497]]}, "definitions": "The barrier for holes is the channel's valence edge less the insulator's, and that for electrons is the insulator's conduction edge less the channel's. By our own rule, the glass's valence edge passes over one filled level for every 20 anions, which in oxides usually puts it 0.2 to 0.7 eV under the highest, and with nitrogen can put it further. Its conduction edge passes over up to as many empty levels that are spread over fewer than ten atoms.", "run_times": ["r²SCAN and HSE06 on the channel's crystal in our DFT code (4 atoms): 11 s on 16 vCPUs (Intel Xeon).", "melt, quench and vibrations of the glass with PET-MAD, 6 runs (99 atoms): 1,523 to 1,860 s each on 4 vCPUs (AMD EPYC).", "r²SCAN relaxation of the glass in our DFT code, 6 runs (99 atoms): 269 to 565 s each on 16 vCPUs (Intel Xeon).", "levels of the glass in our DFT code, once with HSE06 and twice with dielectric-dependent PBE0, 6 runs (99 atoms): 310 to 851 s each on 16 vCPUs (Intel Xeon).", "melt and quench of the insulator on the channel with PET-MAD, 10 runs (287 atoms): 720 to 1,606 s each on 16 vCPUs (AMD EPYC, Intel Xeon).", "r²SCAN relaxation of the stack in our DFT code, 10 runs (377 atoms): 509 to 1,516 s each on 16 vCPUs (AMD EPYC, Intel Xeon)."]}